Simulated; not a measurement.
{"defect": "a vacancy of As", "place": "9.1 Å into the In₀.₅Ga₀.₅As from interface 2, the lower (110) face of In₀.₅Ga₀.₅As under Al₂O₃", "stack": "Al₂O₃ on In₀.₅Ga₀.₅As(110)", "series": ["the As vacancy in a stack of Al₂O₃ on In₀.₅Ga₀.₅As(110), by its depth at interface 1, the upper (110) face of In₀.₅Ga₀.₅As under Al₂O₃"], "model": "The clean cell has 262 atoms and is 11.8 × 12.5 Å in the plane. It repeats 18 Å of In₀.₅Ga₀.₅As and 12 Å of amorphous Al₂O₃, with no vacuum. The cell is a periodic stack of 18 Å of In₀.₅Ga₀.₅As(110), at its own r²SCAN lattice in the plane, and 12 Å of amorphous Al₂O₃, of about 3.2 g/cm³. The alloy is ordered, with In and Ga in alternate (110) planes, and Ga in the outer ones. The channel's two faces have 8 Ga–O, 4 As–Al, 2 Ga–H and 2 As–H bonds. The film has just enough oxygen to close every shell. The learned potentials NEP89 and PET-MAD melted the film and cooled it over about 110 ps, with restraints that kept the faces' chosen bonds, the layers and a small dipole, and kept it from crystallising. It was chosen from several such quenches for a clean gap and a weak field in the channel, in r²SCAN. r²SCAN made and undid 12 defects in it, to let it settle, and relaxed its atoms and its period. A real interface has many local structures, and this is only one model. Its faces' As was allowed to bond to the film's metal but not to O, which sets a large dipole. Six As and two Ga atoms there are threefold. In HSE06 the film's bands, and probably its defects' levels with them, lie 1.5 eV lower against the channel than on a cation-terminated (001) face, and the barrier for electrons is 1.2 eV in place of 2.8. Measured barriers are nearer the latter.", "method": "Plane-wave PAW DFT in our DFT code, with waves that fade out about a cutoff of 510 eV and end at 561, the one k-point (¼, ¼, ¼) and 0.01 eV of Gaussian smearing. The meta-GGA r²SCAN and the screened hybrid HSE06 each relaxed all the atoms, at a fixed lattice. The learned potential PET-MAD, which knows no charge, relaxed 70 starts near this site and proposed 25 forms. Rough neutral single points, and then the relaxed states' orbitals, suggested which charges could be stable with the Fermi level between about -0.2 and 1.1 eV on HSE06's scale below. No charge past ±4 was tried, nor past ±2 in a cell that differs from the clean one only by an O atom or an added H. r²SCAN relaxed the likeliest forms, and some that were built by rule, with the charge +3, +2, +1, 0, −1, −2, −3 or −4. In each charge that it held, it also relaxed any new form among the lowest two that another learned potential found from those forms and 32 or more distortions. That search had two rounds, whose starts and forms are counted together, repeats included. The second had more and other distortions, and handed up to twice as many forms to r²SCAN. HSE06 relaxed the lowest of them and further starts, with the charge +3, +2, +1, 0, −1, −2 or −3. Each charge's lowest state was then solved again, in every functional, with a free spin and a search for lower electronic states. A charge counts only if it stays at the defect. Its periodic images are removed by this study's own solution of Komsa and Pasquarello's model, with a Gaussian charge and a fitted dipole between layers of calculated permittivity, lined up at the far atoms. As a check, HSE06 relaxed each state again in a cell of twice the area, without that search. A layer's band edges are calculated apart, in the same functional on a k-mesh, and lined up by the potential at its inner atoms. They are the bulk material's, and lack a thin layer's confinement, though a monolayer's are those of the lone sheet. A crystal's have r²SCAN's shift from spin–orbit coupling, which nothing else has, and a glass's lie in the tails of its bands. No energy has vibrations or temperature.", "known_errors": "Against 10 measured levels of dangling bonds at Si and SiC under SiO₂, HSE06 was 0.58 eV off on average (28% of the gap). That failed our check, as it did no better between like cases than predicting no change. On Si its +1/0 levels were on average 0.31 eV too low (28%), and its 0/−1 levels 0.13 eV too high (12%). On SiC those of a C adatom over a second-layer C, which may not be the measured centre, were 2.01 eV too high (62%). Against 46 measured levels of main-group defects in bulk crystals, placed in the middle of such stacks' channels, HSE06 gave a value for 43, and was 0.13 eV off on average (7% of the gap). That missed our marks, but beat predicting no change between like cases. Against 24 measured levels of transition metals placed likewise, HSE06 was 0.18 eV off on average (13% of the gap). That passed our check. Against 9 measured levels in insulators, which are less surely assigned, HSE06 gave a value for 7, and was 0.54 eV off on average (8% of the insulator's calculated gap), mostly too low. That missed our marks, but beat predicting no change between like cases. Against 36 measured valence offsets at insulators, HSE06 was 0.73 eV off on average (36% of their size), mostly too low. That missed our marks, but beat predicting no change between like cases. HSE06's isotropic hyperfine couplings were a median of 22% from 9 measured ones. That missed our marks, but beat predicting no change between like cases. This stack's HSE06 barrier for holes from In₀.₅Ga₀.₅As into amorphous Al₂O₃, as a mean over its interfaces, is 1.04 eV (39%) over one laboratory's measurement. This stack's HSE06 barrier for electrons from the valence edge of In₀.₅Ga₀.₅As into amorphous Al₂O₃, as a mean over its interfaces, is 1.63 eV (48%) under the median of 2 laboratories' measurements. A 4×4 k-mesh moved r²SCAN's formation energies of seven defects by up to 0.03 eV (about 1%) in a stack on Si that is 12 Å wide, and a Si vacancy's by 0.18 eV (about 5%) in one of 11 Å. The search for forms had one round unless the method says two, and it can miss a lower one, above all in a glass. After one round, a harder search put some charge over 0.1 eV lower in r²SCAN in 18 of 70 random defects, by 0.55 eV on average (19% of those formation energies) and up to 1.3. After two, a third round did so in 8 of 50 others, by 0.47 eV on average (23% of those formation energies) and up to 1.0. A state with fewer than two unpaired electrons had our DFT code's light search for lower electronic states, and its standard one lowered none of 180 such states. In 139 defects, VASP's r²SCAN levels on the same structures differed by 0.02 eV on average (0.8% of the first layer's HSE06 gap).", "notes": ["In HSE06's charge −3 a neighbouring In has moved into the vacant site and left its own, which makes another defect. So a level between such a charge and another joins two different defects.", "In charge −3 the atoms ended in different forms in HSE06 and r²SCAN, so part of their difference is one of structure.", "At a level outside the gap of In₀.₅Ga₀.₅As, one of the two charges would in time give its carrier to those bands. It stays at the defect here, since this thin cell's gap is wider or its own atoms hold it."], "conventions": "Edges, levels and orbitals count from each functional's own valence edge of In₀.₅Ga₀.₅As, where that layer comes nearest to the defect. A formation energy has the Fermi level there, and exchanges atoms with grey As. A solid element has its r²SCAN structure, with rVV10 for As, a dense k-mesh, and no spin unless it's Cr, Mn, Fe, Co or Ni. Atoms keep their numbers in the clean stack. The near atoms' places count from the defect's centre, with z across the layers. Each is at its periodic image nearest that, so a bond may cross the cell's edge. An IAO charge is an atom's charge in our DFT code's intrinsic atomic orbitals. A distortion includes any shift of whole layers against each other, which so small a cell can exaggerate.", "the_site_in_the_clean_stack_in_HSE06": {"atoms": [{"atom": "As49", "bonds_angstrom": ["Ga 2.483", "Ga 2.488", "In 2.626", "In 2.628"], "bond_angles_degrees": [106.7, 108.1, 109.3, 109.6, 110.2, 112.8], "iao_charge": -0.17}], "distances_between_its_neighbours_angstrom": [4.14, 4.14, 4.17, 4.18, 4.19, 4.21]}, "band_edges_eV": {"HSE06": {"In₀.₅Ga₀.₅As": {"valence": 0.0, "conduction": 0.52}, "amorphous Al₂O₃": {"valence": -3.37, "conduction": 2.07}}, "HISS": {"In₀.₅Ga₀.₅As": {"valence": 0.0, "conduction": 0.84}, "amorphous Al₂O₃": {"valence": -3.93, "conduction": 2.58}}, "TASK": {"In₀.₅Ga₀.₅As": {"valence": 0.0, "conduction": 0.83}, "amorphous Al₂O₃": {"valence": -2.97, "conduction": 3.15}}, "r²SCAN": {"In₀.₅Ga₀.₅As": {"valence": 0.0, "conduction": 0.19}, "amorphous Al₂O₃": {"valence": -2.73, "conduction": 1.64}}, "G₀W₀ from HSE06, in the bulk crystal, on HSE06's scale, with no like correction to the defect's levels": {"known_error": "G₀W₀'s edges aren't shown to be better than the hybrids'. It has no vertex terms or vibrations, its gap of Si is 1.41 eV, or 26% over the 1.12 measured at room temperature, and a start from r²SCAN made seven crystals' gaps 6 to 15% narrower.", "In₀.₅Ga₀.₅As": {"valence": -0.53, "conduction": 0.14}}}, "lowest held charges as the Fermi level rises through the gap of In₀.₅Ga₀.₅As": {"HSE06": ["+1"], "HISS": ["+1"], "TASK": ["+1", "−1"], "r²SCAN": ["+1"]}, "charge_transition_levels": [{"charges": "+3/+2", "eV": {"HSE06": 0.05, "HISS": 0.18, "TASK": -0.33, "r²SCAN": -0.24}, "against In₀.₅Ga₀.₅As": {"in the gap": ["HSE06", "HISS"], "under the valence edge": ["TASK", "r²SCAN"]}, "in_HSE06": {"both_charges_can_be_the_lowest": false, "mass_weighted_distortion_angstrom_root_u": 9.9, "from the edges of In₀.₅Ga₀.₅As, eV": {"over_valence": 0.05, "under_conduction": 0.47}, "from the edges of amorphous Al₂O₃, eV": {"over_valence": 3.42, "under_conduction": 2.01}, "at the fixed atoms of charge +3": {"vertical_level_eV": 0.55, "relaxation_energy_eV": 0.5}, "at the fixed atoms of charge +2": {"vertical_level_eV": -0.55, "relaxation_energy_eV": 0.6}, "eV in a cell of twice the area": 0.08}}, {"charges": "+3/+1", "eV": {"HSE06": -0.24, "HISS": -0.11, "TASK": -0.62, "r²SCAN": -0.48}, "against In₀.₅Ga₀.₅As": {"under the valence edge": ["HSE06", "HISS", "TASK", "r²SCAN"]}, "in_HSE06": {"both_charges_can_be_the_lowest": true, "mass_weighted_distortion_angstrom_root_u": 18.8, "note": "The two charges differ in their bonds, so the distortion and any relaxation energy include that rebonding, which may have a barrier.", "from the edges of In₀.₅Ga₀.₅As, eV": {"over_valence": -0.24, "under_conduction": 0.76}, "from the edges of amorphous Al₂O₃, eV": {"over_valence": 3.13, "under_conduction": 2.31}, "eV in a cell of twice the area": -0.23}}, {"charges": "+2/+1", "eV": {"HSE06": -0.54, "HISS": -0.4, "TASK": -0.9, "r²SCAN": -0.72}, "against In₀.₅Ga₀.₅As": {"under the valence edge": ["HSE06", "HISS", "TASK", "r²SCAN"]}, "in_HSE06": {"both_charges_can_be_the_lowest": false, "mass_weighted_distortion_angstrom_root_u": 9.0, "note": "The two charges differ in their bonds, so the distortion and any relaxation energy include that rebonding, which may have a barrier.", "from the edges of In₀.₅Ga₀.₅As, eV": {"over_valence": -0.54, "under_conduction": 1.06}, "from the edges of amorphous Al₂O₃, eV": {"over_valence": 2.83, "under_conduction": 2.61}, "at the fixed atoms of charge +2": {"vertical_level_eV": 0.2, "relaxation_energy_eV": 0.74}, "eV in a cell of twice the area": -0.53}}, {"charges": "+1/0", "eV": {"HSE06": 0.81, "HISS": 0.99, "TASK": 0.67, "r²SCAN": 0.54}, "against In₀.₅Ga₀.₅As": {"over the conduction edge": ["HSE06", "HISS", "r²SCAN"], "in the gap": ["TASK"]}, "in_HSE06": {"both_charges_can_be_the_lowest": false, "mass_weighted_distortion_angstrom_root_u": 6.0, "from the edges of In₀.₅Ga₀.₅As, eV": {"over_valence": 0.81, "under_conduction": -0.29}, "from the edges of amorphous Al₂O₃, eV": {"over_valence": 4.18, "under_conduction": 1.26}, "at the fixed atoms of charge +1": {"vertical_level_eV": 1.22, "relaxation_energy_eV": 0.41}, "at the fixed atoms of charge 0": {"vertical_level_eV": 0.38, "relaxation_energy_eV": 0.42}, "eV in a cell of twice the area": 0.84}}, {"charges": "+1/−1", "eV": {"HSE06": 0.65, "HISS": 0.95, "TASK": 0.56, "r²SCAN": 0.42}, "against In₀.₅Ga₀.₅As": {"over the conduction edge": ["HSE06", "HISS", "r²SCAN"], "in the gap": ["TASK"]}, "in_HSE06": {"both_charges_can_be_the_lowest": true, "mass_weighted_distortion_angstrom_root_u": 20.9, "note": "The two charges differ in their bonds, so the distortion and any relaxation energy include that rebonding, which may have a barrier.", "from the edges of In₀.₅Ga₀.₅As, eV": {"over_valence": 0.65, "under_conduction": -0.13}, "from the edges of amorphous Al₂O₃, eV": {"over_valence": 4.02, "under_conduction": 1.42}, "eV in a cell of twice the area": 0.62}}, {"charges": "0/−1", "eV": {"HSE06": 0.5, "HISS": 0.9, "TASK": 0.46, "r²SCAN": 0.3}, "against In₀.₅Ga₀.₅As": {"in the gap": ["HSE06", "TASK"], "over the conduction edge": ["HISS", "r²SCAN"]}, "in_HSE06": {"both_charges_can_be_the_lowest": false, "mass_weighted_distortion_angstrom_root_u": 18.8, "note": "The two charges differ in their bonds, so the distortion and any relaxation energy include that rebonding, which may have a barrier.", "from the edges of In₀.₅Ga₀.₅As, eV": {"over_valence": 0.5, "under_conduction": 0.02}, "from the edges of amorphous Al₂O₃, eV": {"over_valence": 3.87, "under_conduction": 1.57}, "at the fixed atoms of charge 0": {"vertical_level_eV": 1.18, "relaxation_energy_eV": 0.68}, "eV in a cell of twice the area": 0.41}}, {"charges": "−1/−2", "eV": {"HSE06": 1.2, "HISS": 1.32, "TASK": 1.17, "r²SCAN": 0.91}, "against In₀.₅Ga₀.₅As": {"over the conduction edge": ["HSE06", "HISS", "TASK", "r²SCAN"]}, "in_HSE06": {"both_charges_can_be_the_lowest": false, "mass_weighted_distortion_angstrom_root_u": 15.4, "note": "The two charges differ in their bonds, so the distortion and any relaxation energy include that rebonding, which may have a barrier.", "from the edges of In₀.₅Ga₀.₅As, eV": {"over_valence": 1.2, "under_conduction": -0.68}, "from the edges of amorphous Al₂O₃, eV": {"over_valence": 4.57, "under_conduction": 0.87}, "at the fixed atoms of charge −1": {"vertical_level_eV": 1.37, "relaxation_energy_eV": 0.17}, "eV in a cell of twice the area": 1.15}}, {"charges": "−1/−3", "eV": {"HSE06": 1.11, "HISS": 1.24, "TASK": 1.08, "r²SCAN": 0.86}, "against In₀.₅Ga₀.₅As": {"over the conduction edge": ["HSE06", "HISS", "TASK", "r²SCAN"]}, "in_HSE06": {"both_charges_can_be_the_lowest": true, "mass_weighted_distortion_angstrom_root_u": 19.9, "note": "The two charges differ in their bonds, so the distortion and any relaxation energy include that rebonding, which may have a barrier.", "from the edges of In₀.₅Ga₀.₅As, eV": {"over_valence": 1.11, "under_conduction": -0.59}, "from the edges of amorphous Al₂O₃, eV": {"over_valence": 4.48, "under_conduction": 0.96}, "eV in a cell of twice the area": 1.1}}, {"charges": "−2/−3", "eV": {"HSE06": 1.03, "HISS": 1.17, "TASK": 1.0, "r²SCAN": 0.81}, "against In₀.₅Ga₀.₅As": {"over the conduction edge": ["HSE06", "HISS", "TASK", "r²SCAN"]}, "in_HSE06": {"both_charges_can_be_the_lowest": false, "mass_weighted_distortion_angstrom_root_u": 5.6, "note": "The two charges differ in their bonds, so the distortion and any relaxation energy include that rebonding, which may have a barrier.", "from the edges of In₀.₅Ga₀.₅As, eV": {"over_valence": 1.03, "under_conduction": -0.51}, "from the edges of amorphous Al₂O₃, eV": {"over_valence": 4.39, "under_conduction": 1.04}, "eV in a cell of twice the area": 1.04}}], "U = E(q+1) + E(q−1) − 2E(q), in eV, by q": {"+2": {"HSE06": -0.6, "HISS": -0.58, "TASK": -0.57, "r²SCAN": -0.48}, "+1": {"HSE06": 1.35, "HISS": 1.39, "TASK": 1.57, "r²SCAN": 1.26}, "0": {"HSE06": -0.31, "HISS": -0.09, "TASK": -0.21, "r²SCAN": -0.24}, "−1": {"HSE06": 0.7, "HISS": 0.42, "TASK": 0.71, "r²SCAN": 0.61}, "−2": {"HSE06": -0.17, "HISS": -0.15, "TASK": -0.17, "r²SCAN": -0.1}}, "charge_states": [{"charge": "+3", "formation_energy_eV": {"HSE06": 2.74, "HISS": 2.68, "r²SCAN": 3.41}, "in_HSE06": {"net_spin_moment_mu_B": 0, "atoms": [{"atom": "Ga50", "bonds_angstrom": {"As51": 2.406, "As62": 2.407, "As39": 2.416}, "bond_angles_degrees": [116.2, 118.5, 122.4], "iao_charge": 0.24, "iao_charge_in_the_clean_stack": 0.11}, {"atom": "Ga53", "bonds_angstrom": {"As65": 2.4, "As38": 2.404, "As54": 2.407}, "bond_angles_degrees": [118.0, 118.6, 120.5], "iao_charge": 0.25, "iao_charge_in_the_clean_stack": 0.1}, {"atom": "In66", "bonds_angstrom": {"As68": 2.56, "As77": 2.565, "As71": 2.568}, "bond_angles_degrees": [113.7, 120.2, 121.2], "iao_charge": 0.38, "iao_charge_in_the_clean_stack": 0.24}, {"atom": "In37", "bonds_angstrom": {"As29": 2.558, "As44": 2.561, "As45": 2.566}, "bond_angles_degrees": [114.0, 120.2, 121.3], "iao_charge": 0.38, "iao_charge_in_the_clean_stack": 0.24}], "distances_across_the_defect_angstrom": {"Ga50–In66": 5.06, "In66–In37": 5.11, "Ga53–In37": 5.12, "Ga53–In66": 5.13, "Ga50–In37": 5.14, "Ga50–Ga53": 5.15}, "largest_move_of_a_host_atom_angstrom": {"within 5 Å": 0.65, "beyond": 0.21}, "localised_orbitals": [{"eV": 0.54, "spin": "both", "filling": 0.0, "share_on_the_near_atoms": 0.7, "largest_shares": {"In37": 0.14, "In66": 0.13, "Ga50": 0.12, "Ga53": 0.12}}, {"eV": 1.24, "spin": "both", "filling": 0.0, "share_on_the_near_atoms": 0.46, "largest_shares": {"Ga50": 0.09, "In37": 0.09, "Ga53": 0.08, "Ga52": 0.03}}, {"eV": 1.37, "spin": "both", "filling": 0.0, "share_on_the_near_atoms": 0.36, "largest_shares": {"In66": 0.07, "Ga53": 0.06, "Ga50": 0.06, "As79": 0.02}}], "included_correction_for_periodic_images_eV": 0.49, "near_atoms_angstrom": {"Ga53": [1.75, 2.56, 0.0], "Ga50": [1.74, -2.59, 0.07], "In37": [-1.87, -0.02, -2.54], "In66": [-1.85, -0.04, 2.57], "As39": [2.8, -2.08, -2.05], "As65": [2.81, 2.03, 2.09], "As38": [2.83, 2.04, -2.09], "As62": [2.78, -2.08, 2.18], "As77": [0.14, -0.02, 4.19], "As54": [-0.01, 4.2, -0.02], "As29": [0.08, 0.0, -4.21], "As51": [0.0, -4.24, 0.01], "As44": [-3.17, 2.12, -2.06], "As71": [-3.17, 2.12, 2.12], "As45": [-3.18, -2.18, -2.06], "As68": [-3.19, -2.18, 2.13], "Ga28": [1.39, -2.12, -4.12]}}, "change of HSE06's formation energy in a cell of twice the area, eV": -0.02}, {"charge": "+2", "formation_energy_eV": {"HSE06": 2.8, "HISS": 2.86, "r²SCAN": 3.18}, "in_HSE06": {"net_spin_moment_mu_B": 1, "atoms": [{"atom": "Ga50", "bonds_angstrom": {"As51": 2.408, "As62": 2.413, "As39": 2.419}, "bond_angles_degrees": [115.8, 118.1, 120.6], "iao_charge": 0.21, "iao_charge_in_the_clean_stack": 0.11}, {"atom": "Ga53", "bonds_angstrom": {"As65": 2.404, "As38": 2.408, "As54": 2.41}, "bond_angles_degrees": [117.9, 118.3, 119.0], "iao_charge": 0.22, "iao_charge_in_the_clean_stack": 0.1}, {"atom": "In66", "bonds_angstrom": {"As68": 2.598, "As71": 2.608, "As77": 2.636}, "bond_angles_degrees": [107.7, 111.0, 111.6], "iao_charge": 0.22, "iao_charge_in_the_clean_stack": 0.24}, {"atom": "In37", "bonds_angstrom": {"As44": 2.604, "As45": 2.608, "As29": 2.631}, "bond_angles_degrees": [107.7, 110.2, 111.1], "iao_charge": 0.21, "iao_charge_in_the_clean_stack": 0.24}], "distances_across_the_defect_angstrom": {"In66–In37": 4.04, "Ga50–In66": 4.57, "Ga50–In37": 4.61, "Ga53–In37": 4.61, "Ga53–In66": 4.65, "Ga50–Ga53": 5.03}, "largest_move_of_a_host_atom_angstrom": {"within 5 Å": 0.55, "beyond": 0.17}, "hirshfeld_spins": {"In37": 0.25, "In66": 0.23, "Ga50": 0.05, "Ga53": 0.04}, "hyperfine_couplings_MHz": [{"atom": "In37", "isotope": "In-115", "isotropic": 470.2, "principal_values": [398.5, 400.4, 611.6]}, {"atom": "In66", "isotope": "In-115", "isotropic": 341.6, "principal_values": [276.7, 278.8, 469.5]}, {"atom": "Ga50", "isotope": "Ga-69", "isotropic": 24.7, "principal_values": [17.9, 18.2, 38.0]}, {"atom": "As45", "isotope": "As-75", "isotropic": 9.6, "principal_values": [-3.6, -1.7, 33.9]}], "localised_orbitals": [{"eV": -0.55, "spin": "up", "filling": 1.0, "share_on_the_near_atoms": 0.55, "largest_shares": {"In37": 0.16, "In66": 0.13, "As105": 0.07, "Ga50": 0.04}}, {"eV": 0.17, "spin": "down", "filling": 0.0, "share_on_the_near_atoms": 0.73, "largest_shares": {"In37": 0.2, "In66": 0.19, "Ga50": 0.06, "Ga53": 0.05}}, {"eV": 1.01, "spin": "up", "filling": 0.0, "share_on_the_near_atoms": 0.61, "largest_shares": {"In37": 0.19, "In66": 0.17, "As29": 0.05, "As77": 0.05}}, {"eV": 1.08, "spin": "up", "filling": 0.0, "share_on_the_near_atoms": 0.52, "largest_shares": {"Ga53": 0.17, "Ga50": 0.1, "In66": 0.06, "Ga52": 0.04}}], "included_correction_for_periodic_images_eV": 0.21, "near_atoms_angstrom": {"In37": [-1.61, -0.02, -1.99], "In66": [-1.61, -0.03, 2.05], "Ga50": [1.68, -2.51, 0.07], "Ga53": [1.69, 2.52, 0.0], "As39": [2.8, -2.07, -2.03], "As65": [2.8, 2.04, 2.08], "As29": [0.02, 0.01, -4.05], "As38": [2.83, 2.05, -2.07], "As77": [0.08, -0.02, 4.08], "As62": [2.78, -2.07, 2.17], "As54": [-0.02, 4.21, -0.01], "As51": [-0.01, -4.23, 0.02], "As44": [-3.14, 2.08, -2.03], "As45": [-3.15, -2.12, -2.03], "As71": [-3.14, 2.08, 2.09], "As68": [-3.16, -2.12, 2.11], "Ga28": [1.37, -2.07, -4.08]}}, "change of HSE06's formation energy in a cell of twice the area, eV": 0.01}, {"charge": "+1", "formation_energy_eV": {"HSE06": 2.26, "HISS": 2.46, "r²SCAN": 2.46}, "in_HSE06": {"net_spin_moment_mu_B": 0, "atoms": [{"atom": "Ga50", "bonds_angstrom": {"As51": 2.407, "As62": 2.411, "As39": 2.417}, "bond_angles_degrees": [115.9, 118.3, 119.5], "iao_charge": 0.21, "iao_charge_in_the_clean_stack": 0.11}, {"atom": "Ga53", "bonds_angstrom": {"As65": 2.404, "As38": 2.408, "As54": 2.411}, "bond_angles_degrees": [118.2, 118.3, 118.5], "iao_charge": 0.22, "iao_charge_in_the_clean_stack": 0.1}, {"atom": "In66", "bonds_angstrom": {"As68": 2.664, "As71": 2.677, "As77": 2.748, "In37": 3.085}, "bond_angles_degrees": [98.4, 99.4, 99.9, 100.5, 101.3, 148.3], "iao_charge": 0.12, "iao_charge_in_the_clean_stack": 0.24}, {"atom": "In37", "bonds_angstrom": {"As44": 2.674, "As45": 2.676, "As29": 2.734, "In66": 3.085}, "bond_angles_degrees": [98.3, 98.5, 99.3, 100.7, 100.8, 149.8], "iao_charge": 0.12, "iao_charge_in_the_clean_stack": 0.24}], "distances_across_the_defect_angstrom": {"In66–In37": 3.09, "Ga50–In66": 4.22, "Ga50–In37": 4.25, "Ga53–In37": 4.28, "Ga53–In66": 4.32, "Ga50–Ga53": 5.02}, "new_bonds_angstrom": {"In37–In66": 3.09}, "largest_move_of_a_host_atom_angstrom": {"within 5 Å": 0.62, "beyond": 0.24}, "localised_orbitals": [{"eV": 1.18, "spin": "both", "filling": 0.0, "share_on_the_near_atoms": 0.55, "largest_shares": {"Ga53": 0.17, "Ga50": 0.12, "In37": 0.04, "Ga52": 0.04}}, {"eV": 1.3, "spin": "both", "filling": 0.0, "share_on_the_near_atoms": 0.49, "largest_shares": {"In66": 0.14, "In37": 0.12, "As29": 0.04, "As77": 0.04}}, {"eV": 1.61, "spin": "both", "filling": 0.0, "share_on_the_near_atoms": 0.39, "largest_shares": {"Ga53": 0.09, "Ga50": 0.08, "In37": 0.03, "In66": 0.03}}], "included_correction_for_periodic_images_eV": 0.06, "near_atoms_angstrom": {"In37": [-1.43, -0.02, -1.5], "In66": [-1.43, -0.03, 1.58], "Ga50": [1.65, -2.49, 0.08], "Ga53": [1.67, 2.53, 0.01], "As29": [-0.05, 0.01, -3.86], "As77": [0.01, -0.01, 3.92], "As39": [2.79, -2.06, -2.0], "As65": [2.8, 2.05, 2.08], "As38": [2.82, 2.06, -2.06], "As62": [2.78, -2.06, 2.16], "As44": [-3.1, 2.01, -2.0], "As51": [-0.03, -4.22, 0.02], "As54": [-0.04, 4.22, -0.01], "As45": [-3.11, -2.04, -2.01], "As71": [-3.09, 2.01, 2.08], "As68": [-3.11, -2.03, 2.09], "Ga28": [1.34, -2.03, -4.03]}}, "change of HSE06's formation energy in a cell of twice the area, eV": 0.01}, {"charge": "0", "formation_energy_eV": {"HSE06": 3.07, "HISS": 3.45, "r²SCAN": 3.0}, "in_HSE06": {"net_spin_moment_mu_B": 1, "atoms": [{"atom": "Ga50", "bonds_angstrom": {"As51": 2.406, "As62": 2.416, "As39": 2.421}, "bond_angles_degrees": [115.7, 118.2, 118.4], "iao_charge": 0.2, "iao_charge_in_the_clean_stack": 0.11}, {"atom": "Ga53", "bonds_angstrom": {"As54": 2.486, "As38": 2.491, "As65": 2.497}, "bond_angles_degrees": [106.7, 107.2, 108.1], "iao_charge": -0.01, "iao_charge_in_the_clean_stack": 0.1}, {"atom": "In66", "bonds_angstrom": {"As68": 2.671, "As71": 2.677, "As77": 2.753, "In37": 3.043}, "bond_angles_degrees": [98.5, 99.7, 100.0, 100.6, 102.2, 147.1], "iao_charge": 0.14, "iao_charge_in_the_clean_stack": 0.24}, {"atom": "In37", "bonds_angstrom": {"As44": 2.679, "As45": 2.705, "As29": 2.746, "In66": 3.043}, "bond_angles_degrees": [96.8, 97.8, 98.2, 100.4, 101.4, 151.4], "iao_charge": 0.13, "iao_charge_in_the_clean_stack": 0.24}], "distances_across_the_defect_angstrom": {"In66–In37": 3.04, "Ga53–In37": 3.65, "Ga53–In66": 3.77, "Ga50–In66": 4.19, "Ga50–In37": 4.19, "Ga50–Ga53": 4.53}, "new_bonds_angstrom": {"In37–In66": 3.04}, "largest_move_of_a_host_atom_angstrom": {"within 5 Å": 0.67, "beyond": 0.27}, "hirshfeld_spins": {"Ga53": 0.34, "As38": 0.06, "As54": 0.06, "In37": 0.06}, "hyperfine_couplings_MHz": [{"atom": "Ga53", "isotope": "Ga-69", "isotropic": 2019.7, "principal_values": [1953.8, 1954.4, 2150.9]}, {"atom": "In66", "isotope": "In-115", "isotropic": 404.3, "principal_values": [387.3, 396.3, 429.4]}, {"atom": "In37", "isotope": "In-115", "isotropic": 255.2, "principal_values": [238.3, 248.2, 279.2]}, {"atom": "As54", "isotope": "As-75", "isotropic": 185.3, "principal_values": [168.5, 174.3, 213.1]}], "localised_orbitals": [{"eV": 0.43, "spin": "up", "filling": 1.0, "share_on_the_near_atoms": 0.68, "largest_shares": {"Ga53": 0.27, "As38": 0.06, "In66": 0.06, "In37": 0.06}}, {"eV": 1.17, "spin": "down", "filling": 0.0, "share_on_the_near_atoms": 0.59, "largest_shares": {"Ga53": 0.21, "Ga50": 0.06, "In37": 0.05, "As54": 0.04}}, {"eV": 1.41, "spin": "up", "filling": 0.0, "share_on_the_near_atoms": 0.46, "largest_shares": {"In66": 0.13, "In37": 0.12, "As77": 0.04, "As29": 0.04}}, {"eV": 1.44, "spin": "down", "filling": 0.0, "share_on_the_near_atoms": 0.44, "largest_shares": {"In66": 0.13, "In37": 0.11, "As29": 0.04, "As77": 0.04}}], "included_correction_for_periodic_images_eV": 0.0, "near_atoms_angstrom": {"In37": [-1.4, 0.03, -1.46], "In66": [-1.45, -0.01, 1.58], "Ga53": [1.27, 2.06, -0.02], "Ga50": [1.61, -2.45, 0.08], "As29": [-0.05, 0.03, -3.85], "As77": [0.0, -0.01, 3.92], "As65": [2.74, 2.07, 2.0], "As39": [2.78, -2.04, -2.0], "As38": [2.78, 2.08, -2.0], "As62": [2.77, -2.05, 2.16], "As54": [-0.01, 4.19, -0.01], "As45": [-3.11, -1.99, -2.01], "As51": [-0.04, -4.21, 0.02], "As44": [-3.1, 2.03, -1.99], "As71": [-3.11, 2.03, 2.07], "As68": [-3.14, -2.02, 2.09], "Ga28": [1.33, -2.03, -4.01]}}, "change of HSE06's formation energy in a cell of twice the area, eV": 0.05, "higher_forms_without_the_electronic_search": {"r²SCAN": [{"eV_higher": 0.03, "net_spin_moment_mu_B": 1, "new_bonds_angstrom": {"In37–In66": 3.04}}]}}, {"charge": "−1", "formation_energy_eV": {"HSE06": 3.56, "HISS": 4.36, "r²SCAN": 3.3}, "in_HSE06": {"net_spin_moment_mu_B": 0, "atoms": [{"atom": "Ga50", "bonds_angstrom": {"As51": 2.466, "As62": 2.495, "As39": 2.652, "In66": 2.962}, "bond_angles_degrees": [99.8, 100.2, 101.6, 103.4, 108.7, 140.9], "iao_charge": 0.01, "iao_charge_in_the_clean_stack": 0.11}, {"atom": "Ga53", "bonds_angstrom": {"As54": 2.476, "As38": 2.492, "As65": 2.625, "In37": 2.914}, "bond_angles_degrees": [99.5, 101.0, 102.5, 102.5, 109.1, 140.2], "iao_charge": 0.0, "iao_charge_in_the_clean_stack": 0.1}, {"atom": "In66", "bonds_angstrom": {"As68": 2.67, "As77": 2.689, "As71": 2.866, "Ga50": 2.962}, "bond_angles_degrees": [90.0, 95.9, 98.3, 105.8, 106.1, 154.7], "iao_charge": 0.15, "iao_charge_in_the_clean_stack": 0.24}, {"atom": "In37", "bonds_angstrom": {"As44": 2.674, "As29": 2.68, "Ga53": 2.914, "As45": 2.916}, "bond_angles_degrees": [88.1, 94.2, 100.7, 104.1, 106.6, 155.7], "iao_charge": 0.16, "iao_charge_in_the_clean_stack": 0.24}], "distances_across_the_defect_angstrom": {"Ga53–In37": 2.91, "Ga50–In66": 2.96, "In66–In37": 3.46, "Ga50–In37": 3.77, "Ga53–In66": 3.85, "Ga50–Ga53": 4.07}, "new_bonds_angstrom": {"In37–Ga53": 2.91, "Ga50–In66": 2.96, "H110–Al204": 1.88}, "largest_move_of_a_host_atom_angstrom": {"within 5 Å": 0.77, "beyond": 1.15}, "localised_orbitals": [{"eV": 0.08, "spin": "both", "filling": 1.0, "share_on_the_near_atoms": 0.63, "largest_shares": {"Ga53": 0.09, "Ga50": 0.07, "In66": 0.07, "In37": 0.06}}, {"eV": 1.36, "spin": "both", "filling": 0.0, "share_on_the_near_atoms": 0.46, "largest_shares": {"In37": 0.09, "Ga53": 0.07, "Ga50": 0.06, "In66": 0.06}}, {"eV": 1.57, "spin": "both", "filling": 0.0, "share_on_the_near_atoms": 0.44, "largest_shares": {"In66": 0.09, "Ga50": 0.09, "In37": 0.04, "As39": 0.03}}], "included_correction_for_periodic_images_eV": 0.03, "near_atoms_angstrom": {"In37": [-1.1, 0.41, -1.62], "In66": [-1.18, -0.49, 1.72], "Ga53": [1.0, 1.96, -0.31], "Ga50": [0.96, -2.05, 0.38], "As65": [2.53, 1.89, 1.82], "As39": [2.52, -1.98, -1.76], "As45": [-2.97, -1.8, -1.91], "As71": [-2.99, 1.72, 1.99], "As38": [2.75, 2.1, -2.08], "As29": [-0.02, 0.09, -4.06], "As62": [2.68, -2.19, 2.18], "As77": [0.03, -0.16, 4.1], "As54": [-0.06, 4.18, -0.05], "As51": [-0.06, -4.27, 0.08], "As44": [-3.14, 2.09, -2.03], "As68": [-3.18, -2.19, 2.14], "Ga28": [1.33, -1.98, -3.93]}}, "change of HSE06's formation energy in a cell of twice the area, eV": -0.04, "higher_forms_without_the_electronic_search": {"r²SCAN": [{"eV_higher": 0.2, "net_spin_moment_mu_B": 0, "new_bonds_angstrom": {"In37–Ga50": 3.02, "Ga53–In66": 2.94}}, {"eV_higher": 0.26, "net_spin_moment_mu_B": 0, "new_bonds_angstrom": {"In37–In66": 2.98, "Ga53–In66": 2.83}}, {"eV_higher": 0.29, "net_spin_moment_mu_B": 0, "new_bonds_angstrom": {"In37–In66": 2.99, "Ga50–In66": 2.81}}, {"eV_higher": 0.49, "net_spin_moment_mu_B": 0, "new_bonds_angstrom": {"In37–In66": 3.08, "Ga50–Ga53": 2.66}, "broken_bonds_angstrom": {"Ga50–As51": 3.56}}]}}, {"charge": "−2", "formation_energy_eV": {"HSE06": 4.76, "HISS": 5.68, "r²SCAN": 4.21}, "in_HSE06": {"net_spin_moment_mu_B": 1, "atoms": [{"atom": "Ga50", "bonds_angstrom": {"As51": 2.468, "As39": 2.539, "As62": 2.574, "In37": 2.877}, "bond_angles_degrees": [99.0, 102.0, 102.4, 107.8, 113.8, 129.6], "iao_charge": -0.02, "iao_charge_in_the_clean_stack": 0.11}, {"atom": "Ga53", "bonds_angstrom": {"As54": 2.473, "As38": 2.498, "As65": 2.569, "In37": 2.73}, "bond_angles_degrees": [101.7, 102.7, 104.0, 110.1, 110.4, 127.1], "iao_charge": -0.05, "iao_charge_in_the_clean_stack": 0.1}, {"atom": "In66", "bonds_angstrom": {"As68": 2.629, "As71": 2.662, "As77": 2.704, "In37": 3.027}, "bond_angles_degrees": [103.3, 103.3, 104.4, 106.7, 111.7, 125.1], "iao_charge": 0.16, "iao_charge_in_the_clean_stack": 0.24}, {"atom": "In37", "bonds_angstrom": {"Ga53": 2.73, "As29": 2.855, "Ga50": 2.877, "As44": 3.025, "In66": 3.027}, "iao_charge": 0.05, "iao_charge_in_the_clean_stack": 0.24}, {"atom": "As45", "bonds_angstrom": {"Ga56": 2.47, "Ga34": 2.486, "In40": 2.608}, "bond_angles_degrees": [100.7, 103.8, 104.5], "iao_charge": -0.2, "iao_charge_in_the_clean_stack": -0.17}], "distances_across_the_defect_angstrom": {"Ga53–In37": 2.73, "Ga50–In37": 2.88, "In66–In37": 3.03, "Ga50–In66": 3.78, "Ga53–In66": 4.03, "Ga50–Ga53": 4.05}, "new_bonds_angstrom": {"In37–Ga50": 2.88, "In37–Ga53": 2.73, "In37–In66": 3.03, "H110–Al204": 1.89}, "broken_bonds_angstrom": {"In37–As45": 3.17}, "largest_move_of_a_host_atom_angstrom": {"within 5 Å": 1.4, "beyond": 1.14}, "hirshfeld_spins": {"In66": 0.2, "Ga50": 0.12, "In37": 0.11, "As71": 0.06}, "hyperfine_couplings_MHz": [{"atom": "In66", "isotope": "In-115", "isotropic": 2019.2, "principal_values": [1950.7, 1958.3, 2148.6]}, {"atom": "Ga50", "isotope": "Ga-69", "isotropic": 765.5, "principal_values": [736.7, 742.6, 817.3]}, {"atom": "In37", "isotope": "In-115", "isotropic": -225.5, "principal_values": [-269.3, -262.6, -144.5]}, {"atom": "As39", "isotope": "As-75", "isotropic": 125.1, "principal_values": [105.4, 107.4, 162.5]}], "localised_orbitals": [{"eV": 0.42, "spin": "up", "filling": 1.0, "share_on_the_near_atoms": 0.66, "largest_shares": {"Ga53": 0.15, "In37": 0.09, "Ga50": 0.07, "As45": 0.06}}, {"eV": 0.51, "spin": "down", "filling": 1.0, "share_on_the_near_atoms": 0.67, "largest_shares": {"Ga53": 0.15, "In37": 0.1, "Ga50": 0.07, "As45": 0.06}}, {"eV": 0.76, "spin": "up", "filling": 1.0, "share_on_the_near_atoms": 0.66, "largest_shares": {"In66": 0.16, "Ga50": 0.1, "In37": 0.09, "As71": 0.06}}, {"eV": 1.3, "spin": "down", "filling": 0.0, "share_on_the_near_atoms": 0.63, "largest_shares": {"In66": 0.16, "Ga50": 0.1, "In37": 0.09, "As71": 0.05}}], "included_correction_for_periodic_images_eV": 0.15, "near_atoms_angstrom": {"In37": [-0.65, 0.08, -1.04], "Ga50": [1.04, -2.04, -0.07], "Ga53": [1.1, 2.01, -0.22], "In66": [-1.63, -0.14, 1.82], "As65": [2.59, 1.97, 1.87], "As29": [-0.03, 0.01, -3.82], "As62": [2.56, -2.11, 2.0], "As39": [2.73, -2.09, -1.96], "As44": [-2.96, 1.81, -1.94], "As77": [-0.05, -0.08, 4.01], "As45": [-2.99, -1.85, -1.95], "As38": [2.81, 2.09, -2.05], "As54": [-0.04, 4.19, -0.04], "As51": [-0.07, -4.24, 0.01], "As71": [-3.21, 1.98, 2.09], "As68": [-3.27, -2.17, 2.13], "Ga28": [1.37, -2.02, -4.01], "In40": [-1.68, -4.1, -2.05], "Ga56": [-4.52, -2.14, -0.03], "Ga34": [-4.46, -2.08, -3.95]}}, "change of HSE06's formation energy in a cell of twice the area, eV": -0.09, "higher_forms_without_the_electronic_search": {"HSE06": [{"eV_higher": 0.04, "net_spin_moment_mu_B": 1, "new_bonds_angstrom": {"In37–Ga53": 2.96, "In37–In66": 3.12, "Ga50–In66": 2.92, "H110–Al204": 1.88}}, {"eV_higher": 0.13, "net_spin_moment_mu_B": 1, "new_bonds_angstrom": {"In37–In66": 3.07, "Ga50–In66": 2.81, "Ga53–In66": 2.78}, "broken_bonds_angstrom": {"In66–As68": 3.1, "In66–As71": 3.06}}], "r²SCAN": [{"eV_higher": 0.11, "net_spin_moment_mu_B": 1, "new_bonds_angstrom": {"In37–In66": 3.03, "Ga50–In66": 2.82, "Ga53–In66": 2.77}, "broken_bonds_angstrom": {"In66–As68": 3.13, "In66–As71": 3.07}}, {"eV_higher": 0.15, "net_spin_moment_mu_B": 1, "new_bonds_angstrom": {"In37–Ga53": 2.99, "In37–In66": 3.11, "Ga50–In66": 2.91}}, {"eV_higher": 0.5, "net_spin_moment_mu_B": 1, "new_bonds_angstrom": {"In37–Ga50": 2.82, "Ga50–Ga53": 2.5, "Ga50–In66": 2.86}, "broken_bonds_angstrom": {"As39–Ga50": 2.89, "Ga50–As51": 3.68, "Ga50–As62": 3.09}}]}}, {"charge": "−3", "formation_energy_eV": {"HSE06": 5.79, "HISS": 6.84, "r²SCAN": 5.02}, "in_HSE06": {"net_spin_moment_mu_B": 0, "atoms": [{"atom": "Ga50", "bonds_angstrom": {"As51": 2.48, "As39": 2.504, "As62": 2.581, "In37": 2.658}, "bond_angles_degrees": [101.6, 104.8, 105.2, 110.5, 113.0, 121.3], "iao_charge": -0.04, "iao_charge_in_the_clean_stack": 0.11}, {"atom": "Ga53", "bonds_angstrom": {"As54": 2.477, "As38": 2.49, "As65": 2.554, "In37": 2.655}, "bond_angles_degrees": [103.5, 104.1, 106.0, 110.6, 112.4, 119.8], "iao_charge": -0.04, "iao_charge_in_the_clean_stack": 0.1}, {"atom": "In66", "bonds_angstrom": {"As68": 2.634, "As71": 2.636, "As77": 2.758, "In37": 2.819}, "bond_angles_degrees": [103.3, 104.1, 104.6, 112.8, 114.5, 116.3], "iao_charge": 0.1, "iao_charge_in_the_clean_stack": 0.24}, {"atom": "In37", "bonds_angstrom": {"Ga53": 2.655, "Ga50": 2.658, "In66": 2.819}, "bond_angles_degrees": [94.3, 96.2, 100.9], "iao_charge": 0.0, "iao_charge_in_the_clean_stack": 0.24}, {"atom": "As29", "bonds_angstrom": {"Ga28": 2.473, "Ga27": 2.484, "In18": 2.669}, "bond_angles_degrees": [100.6, 101.8, 106.7], "iao_charge": -0.18, "iao_charge_in_the_clean_stack": -0.17}, {"atom": "As44", "bonds_angstrom": {"Ga59": 2.472, "Ga33": 2.475, "In42": 2.609}, "bond_angles_degrees": [98.2, 104.1, 104.3], "iao_charge": -0.21, "iao_charge_in_the_clean_stack": -0.17}, {"atom": "As45", "bonds_angstrom": {"Ga56": 2.472, "Ga34": 2.478, "In40": 2.611}, "bond_angles_degrees": [100.1, 103.4, 104.0], "iao_charge": -0.2, "iao_charge_in_the_clean_stack": -0.17}], "distances_across_the_defect_angstrom": {"Ga53–In37": 2.65, "Ga50–In37": 2.66, "In66–In37": 2.82, "Ga50–In66": 4.02, "Ga53–In66": 4.08, "Ga50–Ga53": 4.1}, "new_bonds_angstrom": {"In37–Ga50": 2.66, "In37–Ga53": 2.65, "In37–In66": 2.82, "H110–Al204": 1.88}, "broken_bonds_angstrom": {"As29–In37": 3.04, "In37–As44": 3.36, "In37–As45": 3.34}, "largest_move_of_a_host_atom_angstrom": {"within 5 Å": 1.75, "beyond": 1.15}, "localised_orbitals": [{"eV": 0.6, "spin": "both", "filling": 1.0, "share_on_the_near_atoms": 0.65, "largest_shares": {"Ga53": 0.14, "In37": 0.11, "As45": 0.06, "Ga50": 0.06}}, {"eV": 0.86, "spin": "both", "filling": 1.0, "share_on_the_near_atoms": 0.65, "largest_shares": {"In66": 0.14, "In37": 0.11, "Ga50": 0.08, "As39": 0.05}}], "included_correction_for_periodic_images_eV": 0.34, "near_atoms_angstrom": {"In37": [-0.43, -0.04, -0.75], "Ga53": [1.17, 2.01, -0.21], "Ga50": [1.16, -2.09, -0.17], "In66": [-1.73, -0.07, 1.76], "As29": [-0.06, 0.01, -3.76], "As65": [2.61, 1.98, 1.9], "As62": [2.57, -2.12, 1.99], "As77": [-0.1, -0.08, 3.98], "As44": [-2.99, 1.76, -1.97], "As45": [-2.99, -1.83, -1.94], "As38": [2.83, 2.09, -2.07], "As39": [2.82, -2.15, -2.04], "As54": [-0.06, 4.15, -0.05], "As51": [-0.05, -4.24, -0.01], "As71": [-3.3, 2.02, 2.12], "As68": [-3.3, -2.15, 2.15], "Ga28": [1.36, -1.99, -4.01], "Ga27": [1.42, 1.98, -4.07], "In42": [-1.71, 4.03, -2.09], "In40": [-1.7, -4.09, -2.05], "Ga59": [-4.53, 2.04, -0.06], "Ga56": [-4.53, -2.14, -0.03], "In18": [-1.4, 0.03, -6.07], "Ga33": [-4.42, 2.06, -3.96], "Ga34": [-4.45, -2.07, -3.93]}}, "change of HSE06's formation energy in a cell of twice the area, eV": -0.08, "higher_forms_without_the_electronic_search": {"r²SCAN": [{"eV_higher": 0.09, "net_spin_moment_mu_B": 0, "new_bonds_angstrom": {"In37–In66": 2.82, "Ga50–In66": 2.65, "Ga53–In66": 2.67}, "broken_bonds_angstrom": {"In66–As68": 3.33, "In66–As71": 3.34, "In66–As77": 3.06}}, {"eV_higher": 0.15, "net_spin_moment_mu_B": 0, "new_bonds_angstrom": {"In37–Ga50": 2.57, "Ga50–Ga53": 2.41, "Ga50–In66": 2.57}, "broken_bonds_angstrom": {"As39–Ga50": 3.82, "Ga50–As51": 4.13, "Ga50–As62": 3.95}}, {"eV_higher": 0.54, "net_spin_moment_mu_B": 0, "new_bonds_angstrom": {"In37–Ga50": 3.02, "In37–In66": 2.94, "Ga53–In66": 3.03}}]}}], "charges_tried_and_not_held": {"r²SCAN": {"−4": "the charge or a change of bonds went elsewhere in the stack"}}, "agreement_of_the_functionals": {"formation_energies_of_one_sign": "7 of 7"}, "run_times": ["r²SCAN relaxation in our DFT code, 33 runs (261 to 262 atoms): 150 to 1,297 s each on 16 vCPUs (AMD EPYC, AMD EPYC 9755, Intel Xeon, Intel Xeon 6975P-C, Intel Xeon Platinum 8259CL).", "search of the defect's forms with the learned potential PET-MAD, 2 runs (261 atoms): 336 to 458 s each on 16 vCPUs (AMD EPYC, Intel Xeon).", "r²SCAN single point with a search for lower states in our DFT code, 6 runs (261 to 262 atoms): 126 to 392 s each on 32 vCPUs (AMD EPYC, Intel Xeon).", "r²SCAN rough single points on the proposed forms in our DFT code, 7 runs (261 atoms): 113 to 290 s each on 16 vCPUs (AMD EPYC, Intel Xeon).", "r²SCAN relaxation in our DFT code, 25 runs (261 atoms): 210 to 2,103 s each on 32 vCPUs (AMD EPYC, Intel Xeon).", "relaxations with a learned potential, and not DFT, 14 runs (261 atoms): 3 to 18 s each on one shared H100.", "r²SCAN relaxation in our DFT code, 8 runs (261 to 262 atoms): 15 to 37 s each on one H100.", "r²SCAN single point with a search for lower states in our DFT code, 3 runs (261 atoms): 15 to 19 s each on one H100.", "HSE06 relaxation in our DFT code, 2 runs (262 to 524 atoms): 30 to 64 s each on one H200.", "HSE06 single point with a search for lower states in our DFT code (262 atoms): 59 s on one H200.", "HSE06 relaxation in our DFT code, 6 runs (261 atoms): 559 to 2,403 s each on 32 vCPUs (AMD EPYC, Intel Xeon).", "HSE06 relaxation in our DFT code, 13 runs (261 to 523 atoms): 23 to 157 s each on one H100.", "HSE06 single point with a search for lower states in our DFT code, 18 runs (261 atoms): 54 to 80 s each on one H100.", "HISS single point with a search for lower states in our DFT code, 8 runs (261 to 262 atoms): 70 to 85 s each on one H100.", "TASK single point with a search for lower states in our DFT code, 7 runs (261 atoms): 15 to 23 s each on one H100.", "TASK single point with a search for lower states in our DFT code (262 atoms): 118 s on 32 vCPUs (AMD EPYC)."]}